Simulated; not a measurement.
{"formula": "CsFe2F6", "space_group": "C2/m", "property": "magnetic moments under pressure", "method": {"name": "r²SCAN+U (U = 2.5 eV on Fe), from cells of slightly less and more volume with the shape and atoms relaxed, at 0 K", "program": "dft", "known_error": "In our tests of r²SCAN on three strongly magnetic metals, the net moment's fall with pressure was within 12% of the measured one in two of them, but three times too small in YFe₂, and in 29 crystals whose d ln m/d ln V was 1 or more, another meta-GGA found no magnetic order in half, and typically differed by a factor of two in the rest."}, "notes": ["The remaining notes are on the crystal's structure and ground state.", "A real form can lie above another if it is made at high pressure or temperature. DFT can also misrank two forms, as r²SCAN puts rutile above anatase, and hcp Co above bcc.", "r²SCAN+U can choose the wrong magnetic order, or give one to a crystal that really has none.", "With a U, an order of the d orbitals can distort a crystal far more than it really does."], "caution": "Some of these results are doubtful; see the notes after them.", "values": {"hydrostatic_bulk_modulus_GPa": 52.9}, "structure": {"cell": {"a": 12.674, "b": 7.459, "c": 7.417, "beta": 124.4}, "sites": [["Cs", "4i", 0.3774, 0, 0.6298], ["Fe", "2a", 0, 0, 0], ["Fe", "2c", 0, 0, 0.5], ["Fe", "4e", 0.25, 0.25, 0], ["F", "4i", 0.0753, 0, 0.3357], ["F", "4i", 0.3151, 0, 0.0706], ["F", "8j", 0.1193, 0.1883, 0.6817], ["F", "8j", 0.127, 0.2027, 0.0736]], "relaxed_in": "r²SCAN+U (U = 2.5 eV on Fe)", "starting_structure": "a calculated one from the Materials Project"}, "ground_state": {"method": "r²SCAN+U", "program": "dft", "energy_above_hull_meV_per_atom": 10, "magnetic_order": "ferrimagnetic", "kind_of_order_is_decided_in_this_method": false}, "notes_on_the_results": {"notes": ["With 2% less and more volume (steps of 0.02 in ln V), and the shape and atoms relaxed, in the same magnetic order, the pressure changes by +1.10 and −1.02 GPa, which is a bulk modulus of 52.9 GPa. Each 1% of volume changes a by 0.42%, b by 0.28% and c by 0.43%, and the angles too.", "The integral of the spin density's size, which is 0.97 μB per atom, changes by −0.05% when squeezed and by +0.05% when stretched, so d ln m/d ln V is 0.03.", "A small strain leads to a lower energy, so the structure may be unstable, and these results are for it with its symmetry kept.", "The remaining notes are on the crystal's structure and ground state.", "The crystal's relaxation began in space group I4_1/amd with 18 atoms in the primitive cell, and didn't keep that symmetry.", "The crystal lies 10 meV per atom above another structure of this formula, a measured one (COD 1529267) in space group Pnma.", "The crystal comes out as a metal with its U, which suits insulators: a U favours moments, and an order of charges or orbitals that would open a gap can be missed."]}, "run_times": {"this_property": ["r²SCAN+U relaxation in a fixed cell, 7 runs (18 atoms, 5×5×5 k-mesh, spin-polarised): from 20 s (1 step) to 80 s (6 steps) on 16 vCPUs (AMD EPYC), summing to 5.8 min."]}}